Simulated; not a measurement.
{"formula": "Li2ThGeSe4", "space_group": "P2/m", "property": "Bader charges", "method": {"name": "r²SCAN, with Bader's analysis of the density", "program": "our DFT code", "known_error": "In our tests on over 100 crystals, our DFT code's and VASP's mean charges of an element differed by 0.01 e in the median, and by about 0.3 e at most, in perchlorates, where our DFT code's match a calculation with all the electrons."}, "notes": ["Sites are numbered by element in the order of the structure's list, and are given only where an element's atoms differ by 0.05 e or more.", "A Bader charge is not an oxidation state: in a salt it's usually smaller, and in an alloy it also counts how the atoms share the space.", "Our own script averages the atoms' charges, and gives any maximum of the density on a bond between two like atoms of a non-metal or metalloid to those atoms.", "The values leave out spin–orbit coupling.", "The remaining notes are on the crystal's structure and ground state.", "The gap in r²SCAN is typically 20 to 30% too narrow, by our tests."], "structure": {"cell": {"a": 6.823, "b": 4.155, "c": 7.099, "beta": 109.51}, "sites": [["Li", "1a", 0, 0, 0], ["Li", "1f", 0, 0.5, 0.5], ["Th", "1e", 0.5, 0.5, 0], ["Ge", "1g", 0.5, 0, 0.5], ["Se", "2m", 0.2451, 0, 0.745], ["Se", "2n", 0.2513, 0.5, 0.2553]], "relaxed_in": "r²SCAN", "starting_structure": "a calculated one from the Alexandria database"}, "values": {"mean_charges_e": {"Li": 0.91, "Th": 2.21, "Ge": 0.77, "Se": -1.2}, "charges_of_unlike_sites_e": {"Se1": -1.24, "Se2": -1.16}, "mean_basin_volumes_Å3": {"Li": 4.2, "Th": 21.7, "Ge": 18.5, "Se": 35.3}}, "ground_state": {"method": "r²SCAN", "program": "our DFT code", "energy_above_hull_meV_per_atom": 76, "magnetic_order": "none"}, "run_times": {"this_property": ["Our DFT code, r²SCAN single point with Bader charges (8 atoms, 210 k-points): 12 s on 4 vCPUs (AMD EPYC)."]}}